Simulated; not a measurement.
{"formula": "KYb2F7", "space_group": "Cmmm", "property": "orbital make-up of the electronic states", "method": {"name": "r²SCAN, with Löwdin's projections of the states", "program": "our DFT code", "known_error": "In our tests on 61 crystals, our DFT code and VASP agreed within 0.05 eV on a centre and 1 point on a share nine times in ten, but another choice of orbitals often changes a share by 10 to 60% of itself, and typically moves a centre by 0.1 eV, or by 0.3 for an early metal's d and 0.7 for a metal's p."}, "notes": ["Our DFT code projects the states on free atoms' orbitals, made orthogonal by Löwdin's method, and our own script averages over energy, so counts and shares are approximate.", "A shell's centre is the mean energy of the middle 80% of its filled states, over all its element's atoms, and its marks are the means around their 10% and 90% points. Its count includes its share of the bonds, so a formally empty shell has one too.", "What a shell has below the lowest energy that is counted, as in the 2s bands of N, O and F, is left out, so its count can be short.", "Energies are from the valence-band top, and states are counted down to −12 eV, or −17 for K 3p. A shell may have gaps between its marks, so its centre is a mean and needn't be a level. Weight in a distant band can pull a mark far out, and the centre too.", "The shares of the highest filled and the lowest empty state are means over any states that are degenerate with them. Those within 0.3 eV can differ, since a flatter band nearby can outweigh that state.", "The rest of the states lies in shells that aren't named, such as most elements' outer s, or in no orbital, as between the atoms. Most metals' empty p shells aren't projected on, so their neighbours' counts and shares take in part of that weight.", "The d shell of Yb is wide enough to take in part of the neighbours' states, so its weight in the filled states can be too high.", "These states are calculated without spin–orbit coupling, which would split Yb 4f.", "The remaining notes are on the crystal's structure and ground state.", "A real form can lie above another if it is made at high pressure or temperature. DFT can also misrank two forms, as r²SCAN puts rutile above anatase, and hcp Co above bcc.", "r²SCAN binds trivalent Yb too weakly, by about 0.6 eV for each Yb atom beyond its usual error, and divalent YbCl₂ by 0.4, in our tests against measurement. It also puts Yb's filled 4f levels too high, which narrows the gap of a compound of divalent Yb or closes it.", "Beside the open 4f shell of trivalent Ce, Eu or Yb, the gap in r²SCAN usually opens at the 4f levels, and was 4 to 8 times too narrow in our tests on five oxides.", "With spin–orbit coupling a gap in r²SCAN is usually too narrow, so it needn't be nearer the real one than the gap without.", "r²SCAN can choose the wrong magnetic order, or give one to a crystal that really has none."], "caution": "The crystal's structure or ground state is in some doubt; see the notes after the results.", "structure": {"cell": {"a": 6.891, "b": 11.078, "c": 4.264}, "sites": [["K", "2a", 0, 0, 0], ["Yb", "4j", 0, 0.306, 0.5], ["F", "2c", 0.5, 0, 0.5], ["F", "4i", 0, 0.2907, 0], ["F", "8q", 0.1889, 0.1433, 0.5]], "relaxed_in": "r²SCAN", "starting_structure": "a measured one from the Crystallography Open Database"}, "values": {"filled_shells": {"K 3p": {"electrons_per_atom": 6.0, "centre_eV": -11.42, "lower_mark_eV": -11.5, "upper_mark_eV": -11.3}, "Yb 5d": {"electrons_per_atom": 0.9, "centre_eV": -3.9, "lower_mark_eV": -4.6, "upper_mark_eV": -2.8}, "Yb 4f": {"electrons_per_atom": 13.0, "centre_eV": -1.22, "lower_mark_eV": -2.6, "upper_mark_eV": -0.2}, "F 2p": {"electrons_per_atom": 5.6, "centre_eV": -3.18, "lower_mark_eV": -4.4, "upper_mark_eV": -2.0}}, "shares_within_0.3_eV_of_the_valence_band_top_percent": {"Yb 4f": 95, "F 2p": 4}, "shares_within_0.3_eV_of_the_conduction_band_bottom_percent": {"Yb 4f": 96, "F 2p": 3}, "shares_of_the_highest_filled_state_percent": {"Yb 4f": 88, "F 2p": 11, "the rest": 1}, "shares_of_the_lowest_empty_state_percent": {"Yb 4f": 98, "F 2p": 2}, "other_spins_edge_below_the_valence_band_top_eV": 1.01, "other_spins_edge_above_the_conduction_band_bottom_eV": 4.58, "top_and_bottom_have_opposite_spins": false}, "ground_state": {"method": "r²SCAN", "program": "our DFT code", "energy_above_hull_meV_per_atom": 41, "magnetic_order": "ferromagnetic", "kind_of_order_is_decided_in_this_method": false}, "notes_on_the_results": {"notes": ["The highest energy at which K 3p holds most of the states is −11.28 eV, and the next band begins 6.00 eV above that.", "The remaining notes are on the crystal's structure and ground state.", "The crystal's relaxation began in space group P2 with 10 atoms in the primitive cell, and ended within 0.03 Å of the higher symmetry of space group Cmmm.", "The crystal lies 41 meV per atom above another structure of this formula, one built by analogy with a form of KTm₂F₇, in space group C2/m, which is not calculated here and has a learned potentials' estimate. Such an estimate is often off by about 20 meV per atom. The estimate rests on a structure that a learned potential relaxed, and DFT didn't.", "One compound that might be among its lowest competing phases, KYbF₄ (space group P3_2, with 108 atoms in its primitive cell), went uncalculated, so the energy above the hull may be too low.", "The magnetic order is undecided, since the lowest states are too close to rank with confidence."]}, "run_times": {"this_property": ["Our DFT code, r²SCAN single point with density of states (10 atoms, 150 k-points, 1,300-point k-mesh for the density of states, spin-polarised): 95 s on 16 vCPUs (AMD EPYC)."]}}